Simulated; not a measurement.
{"formula": "Ca2InSbP", "space_group": "P2_1/m", "property": "orbital make-up of the electronic states", "method": {"name": "r²SCAN+rVV10, with Löwdin's projections of the states", "program": "our DFT code", "known_error": "In our tests on 61 crystals, our DFT code and VASP agreed within 0.05 eV on a centre and 1 point on a share nine times in ten, but another choice of orbitals often changes a share by 10 to 60% of itself, and typically moves a centre by 0.1 eV, or by 0.3 for an early metal's d and 0.7 for a metal's p."}, "notes": ["Our DFT code projects the states on free atoms' orbitals, made orthogonal by Löwdin's method, and our own script averages over energy, so counts and shares are approximate.", "A shell's centre is the mean energy of the middle 80% of its filled states, over all its element's atoms, and its marks are the means around their 10% and 90% points. Its count includes its share of the bonds, so a formally empty shell has one too.", "Energies are from the Fermi level, and states are counted down to −17 eV. A shell may have gaps between its marks, so its centre is a mean and needn't be a level. Weight in a distant band can pull a mark far out, and the centre too.", "Densities of states are of both spins, and are converged to about 5%, except beside narrow peaks and in dips. Those at the Fermi level are averaged over about 0.1 eV, so beside a steep edge they take in its tail.", "The rest of the states lies in shells that aren't named, such as most elements' outer s, or in no orbital, as between the atoms. Most metals' empty p shells aren't projected on, so their neighbours' counts and shares take in part of that weight.", "The empty d shell of Ca is projected on for the shares, and not for the counts.", "The d shell of Ca is wide enough to take in part of the neighbours' states, so its weight at the Fermi level can be too high.", "These states are calculated without spin–orbit coupling, which would split In 5p and Sb 5p."], "caution": "The crystal's structure or ground state is in some doubt; see the notes after the results.", "values": {"filled_shells": {"In 5s": {"electrons_per_atom": 1.2, "centre_eV": -6.11, "lower_mark_eV": -10.5, "upper_mark_eV": -1.9}, "In 5p": {"electrons_per_atom": 2.1, "centre_eV": null, "lower_mark_eV": null, "upper_mark_eV": -1.0}, "Sb 5s": {"electrons_per_atom": 1.8, "centre_eV": -9.27, "lower_mark_eV": -10.8, "upper_mark_eV": -4.6}, "Sb 5p": {"electrons_per_atom": 4.0, "centre_eV": -2.68, "lower_mark_eV": -5.3, "upper_mark_eV": -1.0}, "P 3p": {"electrons_per_atom": 4.6, "centre_eV": -2.92, "lower_mark_eV": -4.5, "upper_mark_eV": -2.0}}, "states_at_the_fermi_level_per_eV_per_atom": 0.16, "mean_states_per_eV_per_atom_in_ranges_from_the_fermi_level": {"−1.5 to 0 eV": 0.19, "−0.3 to 0 eV": 0.15, "0 to 0.3 eV": 0.16, "0 to 1.5 eV": 0.45}, "shares_at_the_fermi_level_percent": {"Sb 5p": 31, "Ca 3d": 26, "In 5p": 22, "In 5s": 8, "Sb 5s": 4, "P 3p": 3, "the rest": 5}, "states_at_the_fermi_level_per_eV_per_atom_of_its_element": {"Ca 3d": 0.1, "In 5s": 0.064, "In 5p": 0.17, "Sb 5s": 0.031, "Sb 5p": 0.24, "P 3p": 0.025}}, "structure": {"cell": {"a": 8.214, "b": 4.296, "c": 8.736, "beta": 121.52}, "sites": [["Ca", "2e", 0.1347, 0.25, 0.433], ["Ca", "2e", 0.2844, 0.25, 0.9443], ["In", "2e", 0.4717, 0.25, 0.3729], ["Sb", "2e", 0.842, 0.25, 0.8542], ["P", "2e", 0.724, 0.25, 0.283]], "relaxed_in": "r²SCAN+rVV10", "starting_structure": "a calculated one from the Alexandria database"}, "ground_state": {"method": "r²SCAN+rVV10", "program": "our DFT code", "energy_above_hull_meV_per_atom": 86, "magnetic_order": "none"}, "notes_on_the_results": {"notes": ["Part of In 5p lies far down, among the s bands, which pull its lower mark down to −10.1 eV, and can pull its centre too, which comes out at −4.16 eV, so neither is given as a value.", "Within 1.5 eV of the Fermi level the density of states, per eV and atom and averaged over about 0.1 eV, is highest (0.86) at +1.00 eV. Within 1.5 eV of the Fermi level it is lowest (0.14) at −0.55 eV.", "The remaining notes are on the crystal's structure and ground state.", "The crystal's relaxation moved far from the starting structure."]}, "run_times": {"this_property": ["Our DFT code, r²SCAN+rVV10 single point with density of states, 2 runs (10 atoms, 200 k-points, 1,215-point k-mesh for the density of states): 58 to 89 s each on 16 vCPUs (Intel Xeon).", "Of these, the runs added for the analysis of the shells (methods run: r²SCAN+rVV10) used 15 vCPU-minutes.", "Of these, the runs added for the analysis of the Fermi level (methods run: r²SCAN+rVV10) used 24 vCPU-minutes.", "A calculation may also rest on runs that weren't added for it."]}}